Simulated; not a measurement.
{"material": "amorphous Si₅₄Al₂₆B₂₀ oxynitride with 35% N", "family": "silicate glasses and oxynitrides", "design": {"base": "Si", "second": "B", "second_percent": 20, "third": "Al", "third_percent": 26, "fourth": null, "fourth_percent": 0, "nitrogen": 35}, "nominal_atomic_percent": {"Al": 10.37, "B": 7.98, "N": 21.04, "O": 39.07, "Si": 21.54}, "method": "One cell of this glass, which learned potentials quenched from the melt and DFT then relaxed. One cell's values scatter about the glass's. Springs kept the hot anions from pairing. So fast a quench leaves more disorder than a real glass has, and the composition may really crystallise or unmix. VASP then calculated the cells in r²SCAN+rVV10 at one k-point, without spin. A cell counts as relaxed if no force is over 0.15 eV/Å. A learned potential proposes how the ions follow a strain or a field, and directions in which it slides are pinned. That can leave one cell's modulus a fifth too high. The moduli are Voigt's averages, an upper bound. Neighbours are counted within 1.32 times the cation's usual distance to its three nearest anions, and their means are over the cations. The mean bond length averages each kind of bond's median. The formation energy is from the elements' crystals and molecules, whose runs had their own cutoff and k-meshes, with no correction. The electrons' responses are plain r²SCAN's. The spectrum is of independent electrons on a finer mesh, with the empty bands raised by HSE06's shift. Tauc's line is fitted where α is 30,000 to 200,000 per cm, and no gap is given where it ends well below the cells' lowest transitions. The index is at 633 nm, from ε∞ in a finite field, with that spectrum's dispersion.", "check_against_measurements": {"summary": "Against measurements on dense films and bulk glasses of oxides and oxynitrides, this method's mean error, and its root-mean-square error in a change, were: density 1% low and 5% (45 cases); Young's modulus 18% low and 21% (29 cases); index 1% high and 3% (34 cases); dielectric constant κ 3% low and 37% (76 cases); Tauc gap 13% low and 23% (31 cases, and 1 with no value). Over amorphous materials of all sorts, they were 1% high and 2% for 50 bond lengths, and 1% high and 13% for 53 coordination numbers. No formation energy or thermal conductivity was compared.", "properties": {"density": {"bar": "met", "least_change_taken_as_resolved": "12%"}, "Young's modulus": {"bar": "missed, with an error in a change of 21% (23% among films), against a bar of 11% and 64% for predicting no change", "least_change_taken_as_resolved": "26%"}, "refractive index": {"bar": "missed, with an error in a change of 4.1% among films, against a bar of 3.5% and 19% for predicting no change", "least_change_taken_as_resolved": "7%"}, "dielectric constant κ": {"bar": "missed, with an error in a change of 37% (45% among films), against a bar of 15% and 90% for predicting no change", "least_change_taken_as_resolved": "45%"}, "Tauc gap": {"bar": "missed, with an error in a change of 23%, against a bar of 9% and 39% for predicting no change", "least_change_taken_as_resolved": "26%"}, "mean bond length": {"bar": "missed, with an error in a change of 2.7% among films, against a bar of 2% and 22% for predicting no change", "least_change_taken_as_resolved": "4%"}, "mean coordination number": {"bar": "missed, with an error in a change of 13% (15% among films), against a bar of 10% and 69% for predicting no change", "least_change_taken_as_resolved": "17%"}}}, "caution": "Some of these results are doubtful; see the notes after them.", "atoms_in_the_cell": {"Al": 11, "B": 8, "N": 21, "O": 39, "Si": 21}, "density_g_per_cm3": 2.5, "youngs_modulus_gpa": 120.942, "mean_coordination": 3.9, "mean_bond_length_angstrom": 1.682, "formation_energy_ev_per_atom": -2.224, "static_dielectric_constant": 5.974, "refractive_index": 1.665, "tauc_gap_ev": 5.468, "bulk_modulus_gpa": 65.643, "shear_modulus_gpa": 50.691, "electronic_dielectric_constant": 2.723, "hse06_gap_between_levels_at_gamma_ev": 5.2, "failures": [], "structure_from_the_learned_potential": {"cubic_cell_side_angstrom": 10.783, "positions_angstrom": {"Al": [[9.504, 7.135, 8.741], [1.801, 3.207, 9.604], [8.571, 10.28, 8.955], [5.548, 4.849, 4.323], [7.077, 7.781, 4.37], [5.167, 9.786, 0.502], [3.709, 6.95, 4.256], [9.326, 0.345, 0.96], [6.114, 1.492, 4.534], [0.527, 6.389, 5.523], [0.171, 3.703, 1.537]], "B": [[0.503, 1.495, 10.373], [5.798, 0.549, 2.055], [3.473, 5.333, 9.292], [6.078, 0.331, 8.035], [3.587, 2.874, 5.191], [9.013, 7.499, 6.126], [4.797, 4.348, 2.319], [5.716, 4.112, 9.058]], "N": [[8.753, 7.001, 10.668], [9.479, 6.64, 5.09], [6.083, 3.006, 9.964], [1.639, 7.655, 6.306], [9.815, 10.607, 2.642], [4.989, 3.134, 5.182], [3.074, 8.693, 4.129], [5.304, 1.376, 7.359], [4.703, 4.857, 9.805], [9.53, 2.922, 7.246], [7.119, 0.598, 8.935], [5.06, 10.733, 4.948], [10.748, 5.343, 0.623], [0.71, 6.965, 8.999], [7.936, 8.504, 8.739], [5.616, 9.683, 7.736], [4.915, 10.214, 2.272], [7.241, 2.263, 5.794], [5.753, 4.289, 7.612], [3.261, 5.843, 7.981], [4.0, 5.303, 3.15]], "O": [[5.406, 8.071, 3.987], [4.199, 3.505, 1.407], [0.008, 0.383, 0.012], [3.361, 2.526, 9.839], [10.248, 7.875, 1.934], [8.996, 5.634, 2.53], [9.105, 5.512, 8.134], [5.763, 7.012, 7.732], [8.392, 1.672, 0.244], [0.789, 1.747, 8.999], [3.109, 8.265, 8.552], [8.61, 9.799, 10.747], [4.102, 10.105, 9.992], [2.359, 5.019, 10.14], [9.779, 0.201, 7.941], [3.165, 1.577, 5.617], [8.942, 4.045, 4.7], [0.245, 8.695, 4.222], [7.059, 5.946, 4.37], [0.91, 2.632, 0.279], [0.456, 4.248, 8.944], [1.89, 6.104, 4.281], [6.481, 1.344, 2.873], [1.542, 10.318, 5.652], [1.492, 4.078, 2.539], [6.295, 8.495, 0.277], [6.046, 4.17, 2.754], [0.879, 1.782, 6.566], [1.1, 1.355, 3.838], [10.007, 2.459, 2.321], [6.003, 0.693, 0.624], [8.297, 8.609, 3.51], [9.534, 1.51, 4.811], [2.576, 3.633, 4.805], [7.555, 8.034, 6.123], [0.43, 4.955, 6.476], [9.775, 7.911, 7.113], [4.654, 5.95, 5.589], [3.243, 10.536, 7.406]], "Si": [[10.525, 1.575, 7.682], [2.422, 4.733, 3.585], [9.647, 6.508, 1.243], [5.921, 2.844, 6.678], [6.975, 1.593, 10.299], [6.692, 8.329, 7.6], [3.989, 9.582, 8.498], [10.195, 4.476, 7.61], [1.649, 8.835, 5.063], [1.552, 1.069, 5.337], [4.828, 5.788, 7.222], [2.04, 7.23, 7.889], [7.78, 8.34, 10.488], [4.51, 3.336, 10.626], [4.287, 0.421, 6.372], [9.844, 8.951, 3.102], [0.779, 5.616, 9.972], [8.832, 2.715, 5.646], [10.286, 1.276, 3.375], [4.544, 9.54, 3.802], [8.67, 5.521, 4.119]]}}, "structure_relaxed_by_dft": {"cubic_cell_side_angstrom": 10.789, "positions_angstrom": {"Al": [[9.507, 7.136, 8.762], [1.801, 3.205, 9.625], [8.565, 10.279, 8.95], [5.563, 4.851, 4.329], [7.098, 7.78, 4.387], [5.177, 9.798, 0.501], [3.735, 6.946, 4.238], [9.336, 0.325, 0.945], [6.121, 1.493, 4.533], [0.526, 6.389, 5.534], [0.159, 3.704, 1.541]], "B": [[0.509, 1.483, 10.392], [5.815, 0.545, 2.054], [3.472, 5.337, 9.296], [6.068, 0.347, 8.026], [3.585, 2.888, 5.179], [9.029, 7.504, 6.143], [4.809, 4.363, 2.311], [5.718, 4.117, 9.054]], "N": [[8.775, 7.016, 10.672], [9.481, 6.646, 5.103], [6.091, 3.007, 9.964], [1.629, 7.664, 6.311], [9.822, 10.615, 2.638], [4.988, 3.133, 5.172], [3.092, 8.674, 4.119], [5.292, 1.386, 7.353], [4.704, 4.861, 9.809], [9.543, 2.913, 7.256], [7.12, 0.601, 8.916], [5.04, 10.75, 4.946], [10.741, 5.339, 0.623], [0.71, 6.965, 9.007], [7.92, 8.501, 8.745], [5.601, 9.688, 7.728], [4.93, 10.217, 2.272], [7.243, 2.282, 5.793], [5.738, 4.299, 7.604], [3.256, 5.843, 7.983], [3.998, 5.311, 3.149]], "O": [[5.429, 8.074, 3.993], [4.211, 3.499, 1.414], [0.036, 0.362, 0.03], [3.362, 2.532, 9.856], [10.249, 7.88, 1.938], [9.005, 5.643, 2.543], [9.106, 5.505, 8.161], [5.756, 7.014, 7.734], [8.417, 1.658, 0.219], [0.785, 1.751, 9.01], [3.112, 8.273, 8.546], [8.61, 9.798, 10.742], [4.098, 10.105, 10.007], [2.356, 5.022, 10.155], [9.794, 0.182, 7.955], [3.155, 1.597, 5.619], [8.975, 4.051, 4.719], [0.251, 8.706, 4.226], [7.068, 5.942, 4.398], [0.899, 2.633, 0.287], [0.461, 4.25, 8.955], [1.873, 6.114, 4.284], [6.499, 1.339, 2.877], [1.61, 10.323, 5.614], [1.484, 4.095, 2.53], [6.295, 8.494, 0.277], [6.062, 4.192, 2.751], [0.88, 1.752, 6.573], [1.091, 1.37, 3.834], [9.993, 2.474, 2.331], [6.017, 0.688, 0.612], [8.306, 8.615, 3.519], [9.539, 1.503, 4.822], [2.574, 3.652, 4.797], [7.554, 8.05, 6.135], [0.425, 4.957, 6.491], [9.782, 7.901, 7.14], [4.647, 5.955, 5.582], [3.231, 10.575, 7.436]], "Si": [[10.533, 1.564, 7.693], [2.411, 4.751, 3.58], [9.652, 6.509, 1.247], [5.917, 2.851, 6.676], [6.988, 1.591, 10.287], [6.68, 8.333, 7.604], [3.984, 9.597, 8.506], [10.197, 4.467, 7.628], [1.666, 8.826, 5.054], [1.554, 1.07, 5.329], [4.82, 5.791, 7.22], [2.036, 7.237, 7.892], [7.782, 8.339, 10.494], [4.523, 3.342, 10.636], [4.265, 0.433, 6.374], [9.855, 8.963, 3.106], [0.776, 5.62, 9.984], [8.838, 2.714, 5.656], [10.279, 1.282, 3.375], [4.554, 9.54, 3.804], [8.68, 5.521, 4.132]]}}, "notes_on_the_results": {"known_limit": "Over the 6 cells of amorphous Si₅₄Al₂₆B₂₀ oxynitride with 35% N, 6 of the 48 B atoms have only two neighbours. The learned potential's fast quench often leaves such atoms, so boron's coordination here, and the properties that depend on it, needn't be a real glass's."}, "run_times": ["melt and quench on the learned potential PET-MAD-S 1.6 (with VASP's single points, to correct its pressure), 6 runs (98 to 103 atoms): 5,494 to 7,558 s each on 4 vCPUs (AMD EPYC).", "r²SCAN+rVV10 relaxation in VASP, 6 runs (98 to 103 atoms): 246 to 558 s each on 16 vCPUs (AMD EPYC, Intel Xeon).", "r²SCAN response to a field in VASP, 4 runs (98 to 103 atoms): 409 to 1,310 s each on 16 vCPUs (AMD EPYC, Intel Xeon).", "r²SCAN+rVV10 force constants in VASP, 4 runs (98 to 103 atoms): 427 to 755 s each on 16 vCPUs (AMD EPYC, Intel Xeon).", "r²SCAN+rVV10 elastic constants in VASP, 6 runs (98 to 103 atoms): 634 to 957 s each on 16 vCPUs (AMD EPYC).", "HSE06 levels in VASP, 4 runs (98 to 103 atoms): 94 to 135 s each on 16 vCPUs (AMD EPYC, Intel Xeon).", "r²SCAN optical spectrum in VASP, 4 runs (98 to 103 atoms): 337 to 621 s each on 16 vCPUs (AMD EPYC)."]}